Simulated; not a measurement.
{"formula": "W2CrRh9", "space_group": "P4/mmm", "property": "orbital make-up of the electronic states", "method": {"name": "r²SCAN, with Löwdin's projections of the states", "program": "our DFT code", "known_error": "In our tests on 61 crystals, our DFT code and VASP agreed within 0.05 eV on a centre and 1 point on a share nine times in ten, but another choice of orbitals often changes a share by 10 to 60% of itself, and typically moves a centre by 0.1 eV, or by 0.3 for an early metal's d and 0.7 for a metal's p."}, "notes": ["Our DFT code projects the states on free atoms' orbitals, made orthogonal by Löwdin's method, and our own script averages over energy, so counts and shares are approximate.", "A shell's centre is the mean energy of the middle 80% of its filled states, over all its element's atoms, and its marks are the means around their 10% and 90% points. Its count includes its share of the bonds, so a formally empty shell has one too.", "Energies are from the Fermi level, and states are counted down to −12 eV, or −17 for W 5d and Cr 3d. A shell may have gaps between its marks, so its centre is a mean and needn't be a level. Weight in a distant band can pull a mark far out, and the centre too.", "Densities of states are of both spins, and are converged to about 5%, except beside narrow peaks and in dips. Those at the Fermi level are averaged over about 0.1 eV, so beside a steep edge they take in its tail.", "The rest of the states lies in shells that aren't named, such as most elements' outer s, or in no orbital, as between the atoms. Most metals' empty p shells aren't projected on, so their neighbours' counts and shares take in part of that weight.", "These states are calculated without spin–orbit coupling, which would split W 5d.", "The remaining notes are on the crystal's structure and ground state.", "r²SCAN puts the magnetic metals Cr, Fe and Co too low in energy beside many of their compounds, so one that has been made can seem unstable, most of all where that element is among its competing phases.", "r²SCAN can give a metal moments that are too large, or that the real one lacks, and can choose the wrong order."], "caution": "The crystal's structure or ground state is in some doubt; see the notes after the results.", "structure": {"cell": {"a": 3.827, "c": 11.445}, "sites": [["W", "2g", 0, 0, 0.3278], ["Cr", "1a", 0, 0, 0], ["Rh", "1c", 0.5, 0.5, 0], ["Rh", "2e", 0, 0.5, 0.5], ["Rh", "2h", 0.5, 0.5, 0.3347], ["Rh", "4i", 0, 0.5, 0.1695]], "relaxed_in": "r²SCAN", "starting_structure": "a calculated one from the Alexandria database"}, "values": {"filled_shells": {"W 5d": {"electrons_per_atom": 4.7, "centre_eV": -3.66, "lower_mark_eV": -5.9, "upper_mark_eV": -1.0}, "Cr 3d": {"electrons_per_atom": 4.8, "centre_eV": -1.96, "lower_mark_eV": -4.6, "upper_mark_eV": -0.3}, "Rh 4d": {"electrons_per_atom": 8.2, "centre_eV": -3.21, "lower_mark_eV": -5.6, "upper_mark_eV": -1.0}}, "states_at_the_fermi_level_per_eV_per_atom": 0.72, "mean_states_per_eV_per_atom_in_ranges_from_the_fermi_level": {"−1.5 to 0 eV": 1.03, "−0.3 to 0 eV": 0.78, "0 to 0.3 eV": 0.74, "0 to 1.5 eV": 0.88}, "shares_at_the_fermi_level_percent": {"Rh 4d": 66, "Cr 3d": 16, "W 5d": 9, "the rest": 8}, "states_at_the_fermi_level_per_eV_per_atom_of_its_element": {"W 5d": 0.41, "Cr 3d": 1.42, "Rh 4d": 0.64}}, "ground_state": {"method": "r²SCAN", "program": "our DFT code", "energy_above_hull_meV_per_atom": 15, "magnetic_order": "ferromagnetic", "kind_of_order_is_decided_in_this_method": false}, "notes_on_the_results": {"notes": ["Within 1.5 eV of the Fermi level the density of states, per eV and atom and averaged over about 0.1 eV, is highest (1.53) at the lower end of that range. Within 1.5 eV of the Fermi level it is lowest (0.66) at +0.65 eV.", "The remaining notes are on the crystal's structure and ground state.", "The magnetic order is undecided, since the lowest states are too close to rank with confidence."]}, "run_times": {"this_property": ["Our DFT code, r²SCAN single point with density of states (12 atoms, 243 k-points, 1,734-point k-mesh for the density of states, spin-polarised): 38 s on 16 vCPUs (AMD EPYC)."]}}